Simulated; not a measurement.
{"kind": "a ferroelectric domain wall's energy and its barrier to moving", "material": "Hf₀.₇₅Zr₀.₂₅O₂ (ordered, with one Zr in each 12-atom cell)", "phase": "the polar orthorhombic phase (Pca2₁), with its long axis a, its polar and spacer layers of oxygen stacked along b, and its polar axis c. Its non-polar parent is taken as the cubic fluorite", "condition": "on its own relaxed lattice", "wall": "180° wall on (110), a twin that exchanges a and b, by the operation (b,a,−c)", "domains": "B is A under the operation (b,a,−c) about a cation's site of the cubic fluorite. The tetragonal pattern is the oxygen columns' alternating shift along a.", "route": "As the wall moves, each oxygen stays within its own tetrahedron of cations.", "method": "Plane-wave PAW DFT at 0 K, with no applied field and no zero-point energy, in our DFT code, whose builds are named with the runs below. The main method is r²SCAN+rVV10, on whose forces the structures were relaxed. The periodic cell has 180 sites and two walls, and is 54 Å long. Its first two vectors are the single domain's, and its third was free. The two domains were joined at a plane and relaxed, from 1 start. The learned potential PET-MAD then relaxed 15 shaken or shifted copies of one wall, and DFT tried 1 of the other forms that it found. The step is a climbing elastic band of 9 images, on which one wall moves by 3.63 Å to its next like place, everywhere at once. PET-MAD relaxed 6 starting paths, and DFT 1 of them, with steps that the potential proposed. For those starts and steps, a rough term for long-range electric fields was added to the potential. All that was done again in r²SCAN and PBEsol, each from its own relaxed crystal. The values in LDA and HSE06 are single points on the main method's structures, stretched to each one's own lattice, which tend to agree better than separate relaxations would. Our DFT code's energies are on a 4×3×1 k-mesh through Γ, where the relaxations had it shifted, at a cutoff of 540 eV (510 in HSE06). Its search for lower electronic states was on for each of those points, which were closed shells, without spin. A real wall moves far more easily, by small nuclei and with the help of heat.", "numerical_checks": "In a few early wurtzites and PbTiO₃, VASP's wall energies and barriers on the same structures lay within 3% of these. In 19 walls a search three times as wide changed no energy by over 0.1%, and lowered no barrier by over 3.4 mJ/m² (7%). In short cells of 17 wurtzites and PbTiO₃ the RPA's wall energies lay 3 to 14% over r²SCAN's, and its barriers within 9%. In AgI, CuI and CuBr its energies were 25 to 290% higher, and its barriers up to 41%. In nine fluorites its energies lay within 3%, but for the Pbca wall's, which were about 10 mJ/m² (35 to 71%) lower, and its barriers were up to 54% higher. In longer cells GaN's values moved by under 1%, and the energy and barrier of PbTiO₃'s 90° wall by 1.5 and 11%.", "series": ["Domain walls in Hf₀.₇₅Zr₀.₂₅O₂ (ordered, with one Zr in each 12-atom cell), on its own relaxed lattice, changing the wall", "The 180° wall on (110), a twin that exchanges a and b, by the operation (b,a,−c), moving so that each oxygen stays within its own tetrahedron of cations, in crystals of the fluorite family on their own lattices, changing the crystal"], "lab_check": "No measured wall energy, barrier or binding energy was found for HfO₂ or ZrO₂, so these values are unchecked. Of the first twelve 180° walls calculated in Hf₀.₅Zr₀.₅O₂, the main method's lowest is the one that is locally Pbca, which is the one that has been imaged (PMC8814215). That is a weak test, since earlier calculations agree. A preprint's line scans find more La at two of HfO₂'s walls than in the domains (arXiv:2603.15041), and our mark, set beforehand, was that La paired with a vacancy binds by over 0.05 eV at more than half of the walls. It does so at four of the six that were calculated, one of them by only 0.07 eV, and the other two give no binding, since the vacancy hops. That too is weak, as it tests only a sign, and our rule for telling a hop was settled after those runs.", "wall_energy_mJ_per_m2": {"r²SCAN+rVV10": 545.8, "r²SCAN": 518.1, "PBEsol": 505.7, "LDA": 544.3, "HSE06": 499.8}, "energy_of_the_higher_form_that_the_plain_join_relaxed_to_mJ_per_m2": {"r²SCAN+rVV10": 573.3, "LDA": 564.7, "HSE06": 531.4}, "barrier_to_one_step_mJ_per_m2": {"r²SCAN+rVV10": 86.3, "r²SCAN": 105.1, "PBEsol": 85.0, "LDA": 72.6, "HSE06": 88.3}, "frame": "The wall lies in the xy plane, with the domain A above it and B below, and a step moves it upwards, so that B grows. From the non-polar parent, A's cations are shifted against its anions towards +x, and B's towards −x, and at a 90° wall both towards +z as well. A row is a line of atoms along x.", "in_r²SCAN+rVV10": {"single_domain": {"lattice_Å": {"a": 5.241, "b": 5.028, "c": 5.053}, "change_of_polarisation_as_the_wall_passes_by_Berry_phases_µC_per_cm2": 108.0}, "expansion_across_the_wall_pm": 5, "offset_of_A's_cation_lattice_from_B's_along_x_and_y_pm": [-16, 16], "rows_across_the_wall": {"columns": "element, height above the wall (Å), shift along x (Å) from the middle of its four cations in the cubic parent", "rows": ["O -7.4 0.006", "O -7.4 0.558", "O -5.6 0.001", "O -5.6 0.569", "O -3.7 0.023", "O -3.7 0.520", "O -1.9 0.023", "O -1.9 0.492", "O -0.1 -0.009", "O -0.1 0.430", "O 1.7 -0.545", "O 1.7 -0.004", "O 3.5 0.023", "O 3.5 -0.520", "O 5.3 -0.530", "O 5.3 -0.007", "O 7.1 -0.002", "O 7.1 -0.558", "O 9.0 -0.576", "O 9.0 -0.004"]}, "bonds_and_charges": {"about": "An ion's neighbours are the counter-ions within 1.27 times the mean of its three shortest bonds.", "in_a_domain": {"Zr": {"ions_by_number_of_neighbours": {"7": 1}, "shortest_mean_longest_bond_Å": [2.034, 2.159, 2.253], "least_and_most_Bader_charge": [2.69, 2.69]}, "Hf": {"ions_by_number_of_neighbours": {"7": 3}, "shortest_mean_longest_bond_Å": [2.027, 2.144, 2.232], "least_and_most_Bader_charge": [2.73, 2.73]}, "O": {"least_and_most_Bader_charge": [-1.37, -1.35]}}, "within_2.9_Å_of_the_wall": {"Zr": {"ions_by_number_of_neighbours": {"7": 2}, "shortest_mean_longest_bond_Å": [2.056, 2.156, 2.248], "least_and_most_Bader_charge": [2.69, 2.7]}, "Hf": {"ions_by_number_of_neighbours": {"6": 1, "7": 2, "8": 1}, "shortest_mean_longest_bond_Å": [2.03, 2.151, 2.413], "least_and_most_Bader_charge": [2.72, 2.75]}, "O": {"least_and_most_Bader_charge": [-1.38, -1.32]}}, "the_same_at_the_top_of_the_step": {"Hf": {"ions_by_number_of_neighbours": {"7": 4, "8": 1}, "shortest_mean_longest_bond_Å": [1.99, 2.165, 2.497], "least_and_most_Bader_charge": [2.72, 2.76]}, "O": {"least_and_most_Bader_charge": [-1.4, -1.31]}, "Zr": {"ions_by_number_of_neighbours": {"8": 1}, "shortest_mean_longest_bond_Å": [2.061, 2.223, 2.512], "least_and_most_Bader_charge": [2.71, 2.71]}}}, "step": {"wall's_area_in_the_cell_Å2": 36.7, "images'_energies_meV": [0, 24, 110, 198, 122, 87, 105, 103, 81, 30, 0], "share_of_the_step's_dipole_by_formal_charges": [0.0, 0.02, 0.1, 0.29, 0.44, 0.57, 0.66, 0.77, 0.88, 0.96, 1.0], "furthest_move": "O, by 1.29 Å", "order": "The cell's 2 moving rows go one after another."}}, "in_r²SCAN": {"lattice_Å": {"a": 5.256, "b": 5.04, "c": 5.068}, "change_of_polarisation_as_the_wall_passes_by_Berry_phases_µC_per_cm2": 104.1}, "in_PBEsol": {"lattice_Å": {"a": 5.235, "b": 5.026, "c": 5.049}, "change_of_polarisation_as_the_wall_passes_by_Berry_phases_µC_per_cm2": 108.8}, "band_edges": {"about": "On the k-mesh, with the potentials lined up in the middles of the domains.", "r²SCAN+rVV10": {"gap_of_a_single_domain_eV": 4.706, "gap_of_the_cell_with_walls_eV": 4.469, "shifts_of_its_valence_and_conduction_edges_eV": [0.18, -0.05]}, "HSE06": {"gap_of_a_single_domain_eV": 5.829, "gap_of_the_cell_with_walls_eV": 5.603, "shifts_of_its_valence_and_conduction_edges_eV": [0.18, -0.05]}}, "structure_in_r²SCAN+rVV10": {"about": "The atoms within 5.5 Å of the plane where the domains were joined, in Å.", "cell": [[5.053, 0.0, 0.0], [0.0, 7.263, 0.0], [-0.275, 3.942, 54.491]], "atoms": ["Zr 0.103 1.648 -4.387", "Hf 0.078 -2.137 -4.510", "O 1.390 3.343 -4.517", "O 3.892 3.424 -4.763", "O 1.860 0.495 -4.770", "O 4.379 -0.289 -3.932", "Hf 2.602 3.562 -2.736", "Hf 2.647 -0.014 -2.882", "O 1.322 1.530 -2.501", "O 3.856 1.832 -2.660", "O 1.695 -1.787 -3.148", "O 4.289 -2.538 -2.695", "Zr -0.130 -1.949 -0.742", "Hf -0.014 1.874 -0.853", "O 0.693 -0.030 -0.386", "O 3.220 -0.768 -1.077", "O 1.236 3.627 -1.114", "O 3.729 3.582 -0.709", "Hf 2.449 -0.284 0.846", "Hf 2.434 3.450 0.825", "O 1.190 5.129 1.040", "O 3.732 5.325 1.113", "O 0.687 2.324 1.073", "O 3.209 1.470 0.277", "Zr -0.051 1.816 2.928", "Hf -0.057 5.586 2.784", "O 0.669 3.783 3.412", "O 3.196 2.912 2.602", "O 1.198 0.025 2.525", "O 3.721 0.149 2.689", "Hf 2.472 3.474 4.520", "Hf 2.471 -0.043 4.379", "O 1.209 1.637 4.652", "O 3.729 1.763 4.781", "O 0.646 6.173 4.718", "O 3.179 5.268 3.890"]}, "run_times": ["r²SCAN+rVV10 relaxation of the unit cell in our DFT code, with starts or steps proposed by the learned potential PET-MAD, and its Berry phases (12 atoms): 70 s on 8 vCPUs (AMD EPYC).", "r²SCAN+rVV10 relaxations and elastic bands of a clean wall in our DFT code, with starts or steps proposed by the learned potential PET-MAD and a rough term for long-range fields (180 atoms): 10,525 s on 16 vCPUs (Intel Xeon).", "r²SCAN+rVV10 single points in our DFT code, with a search for lower electronic states (180 atoms): 1,917 s on 16 vCPUs (Intel Xeon).", "LDA relaxation of the unit cell in our DFT code, with starts or steps proposed by the learned potential PET-MAD, and its Berry phases (12 atoms): 78 s on 8 vCPUs (AMD EPYC).", "LDA single points in our DFT code, with a search for lower electronic states (180 atoms): 628 s on 16 vCPUs (Intel Xeon).", "HSE06 relaxation of the unit cell in our DFT code, with starts or steps proposed by the learned potential PET-MAD (12 atoms): 181 s on 8 vCPUs (Intel Xeon).", "HSE06 single points in our DFT code, with a search for lower electronic states (180 atoms): 284 s on one H100.", "r²SCAN relaxation of the unit cell in our DFT code, with starts or steps proposed by the learned potential PET-MAD, and its Berry phases (12 atoms): 200 s on 8 vCPUs (AMD EPYC).", "r²SCAN relaxations and elastic bands of a clean wall in our DFT code, with starts or steps proposed by the learned potential PET-MAD and a rough term for long-range fields (180 atoms): 5,262 s on 16 vCPUs (AMD EPYC).", "r²SCAN single points in our DFT code, with a search for lower electronic states (180 atoms): 1,721 s on 16 vCPUs (AMD EPYC).", "PBEsol relaxation of the unit cell in our DFT code, with starts or steps proposed by the learned potential PET-MAD, and its Berry phases (12 atoms): 93 s on 8 vCPUs (AMD EPYC).", "PBEsol relaxations and elastic bands of a clean wall in our DFT code, with starts or steps proposed by the learned potential PET-MAD and a rough term for long-range fields (180 atoms): 14,813 s on 16 vCPUs (Intel Xeon).", "PBEsol single points in our DFT code, with a search for lower electronic states (180 atoms): 1,565 s on 16 vCPUs (Intel Xeon)."]}